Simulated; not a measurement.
{"formula": "Ca3NiZn3", "space_group": "C2/m", "property": "electric field gradients and quadrupole couplings", "method": {"name": "r²SCAN", "program": "our DFT code", "known_error": "In our tests on 74 crystals, 83 quadrupole couplings of various elements lay typically 10% from the measured ones, and within 25% four times in five, though small ones can be far off."}, "notes": ["The gradients are for atoms at rest. Vzz is the tensor's principal value of largest size. A coupling is the size of eQVzz/h, for the isotope's tabulated quadrupole moment Q (Stone, IAEA, INDC(NDS)-0833, 2021). A site's number counts its element's sites in the structure's order.", "The gradient at Ni is less sure than the known error says. In our repeats of gradients over 0.3 × 10²¹ V/m² that passed our other checks, our DFT code's and VASP's sizes differed by over a quarter at 17 of 48 sites of Ni and 12 of 44 of Ir, against 4% of all others."], "caution": "Some of these results are doubtful; see the notes after them.", "structure": {"cell": {"a": 10.875, "b": 4.126, "c": 14.952, "beta": 107.12}, "sites": [["Ca", "4i", 0.0191, 0, 0.3882], ["Ca", "4i", 0.111, 0, 0.9202], ["Ca", "4i", 0.2502, 0, 0.2416], ["Ni", "4i", 0.2752, 0, 0.6157], ["Zn", "4i", 0.3164, 0, 0.462], ["Zn", "4i", 0.4043, 0, 0.9214], ["Zn", "4i", 0.4503, 0, 0.7616]], "relaxed_in": "r²SCAN", "starting_structure": "a calculated one from the Alexandria database"}, "values": {"sites": {"Ca1": {"Vzz_1e21_V_per_m2": 1.82, "asymmetry": 0.62, "isotope": "43Ca", "quadrupole_coupling_size_MHz": 1.79, "highest_NQR_line_MHz": 0.369}, "Ca2": {"Vzz_1e21_V_per_m2": 0.78, "asymmetry": 0.38, "isotope": "43Ca", "quadrupole_coupling_size_MHz": 0.766, "highest_NQR_line_MHz": 0.162}, "Ca3": {"Vzz_1e21_V_per_m2": 1.5, "asymmetry": 0.28, "isotope": "43Ca", "quadrupole_coupling_size_MHz": 1.48, "highest_NQR_line_MHz": 0.315}, "Ni": {"Vzz_1e21_V_per_m2": -1.28, "asymmetry": 0.09, "isotope": "61Ni", "quadrupole_coupling_size_MHz": 5.01, "highest_NQR_line_MHz": 2.51}, "Zn1": {"Vzz_1e21_V_per_m2": 3.49, "asymmetry": 0.28, "Vzz_axis": "at 69° to its shortest bond (to Ni)", "isotope": "67Zn", "quadrupole_coupling_size_MHz": 10.3, "highest_NQR_line_MHz": 3.04}, "Zn2": {"Vzz_1e21_V_per_m2": -5.35, "asymmetry": 0.64, "Vzz_axis": "at 36° to its shortest bond (to Zn)", "isotope": "67Zn", "quadrupole_coupling_size_MHz": 15.8, "highest_NQR_line_MHz": 4.43}, "Zn3": {"Vzz_1e21_V_per_m2": -6.76, "asymmetry": 0.65, "Vzz_axis": "at 18° to its shortest bond (to Ni)", "isotope": "67Zn", "quadrupole_coupling_size_MHz": 19.9, "highest_NQR_line_MHz": 5.59}}}, "ground_state": {"method": "r²SCAN", "program": "our DFT code", "energy_above_hull_meV_per_atom": 11, "magnetic_order": "none"}, "notes_on_the_results": {"notes": ["At Ca1, Ca2, Ca3 and Ni, a coarser mesh of k-points may change the gradient by up to a quarter, or by 0.04 × 10²¹ V/m² where it is small."]}, "run_times": {"this_property": ["Our DFT code, r²SCAN single point with electric field gradients, 2 runs (14 atoms): 18 s (288 k-points) and 45 s (720 k-points) on 16 vCPUs (AMD EPYC)."]}}